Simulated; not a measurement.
{"formula": "BaNi12B6", "space_group": "R-3m", "property": "optical response and colour of a metal", "method": {"name": "r²SCAN", "program": "dft", "known_error": "In our tests on 21 metals, its reflectance near 633 nm missed the measured one by 4 percentage points in the median, but by 19 to 28 in copper, TiN and AuAl₂, and in an earlier test by 38 in VN."}, "notes": ["The spectrum is that of independent particles, without local fields or spin–orbit coupling. The free electrons' damping isn't calculated, but taken as 0.1 eV. The transitions between bands are smeared by 0.1 eV, and their lifetimes, which would smooth peaks and dips, are left out.", "A reflectance is a flat surface's at normal incidence, and the colour is that of its mirror reflection in daylight. They and ε are means over polarisations. The film is free-standing and has that mean ε, and the sunlight is AM1.5G. The sphere is far smaller than the wavelength, and a value for a range is a mean over photon energy.", "The lowest plasmon is taken as the first energy at which ε₁ rises through zero with an ε₂ under 2, or under 5 if that zero is sharp. The strongest peak of energy loss can lie far higher. Over 8 eV ε₁ often grazes zero, so the plasmon can be many eV wide, and another zero could have counted. Its energy hasn't been tested against measurement."], "structure": {"cell": {"a": 9.627, "c": 7.385}, "sites": [["Ba", "3a", 0, 0, 0], ["Ni", "18g", 0.367, 0, 0.5], ["Ni", "18h", 0.093, 0.907, 0.3738], ["B", "18h", 0.1385, 0.8615, 0.631]], "relaxed_in": "r²SCAN", "starting_structure": "a measured one from the Crystallography Open Database"}, "values": {"unscreened_plasma_energy_of_free_electrons_eV": 2.98, "least_unscreened_plasma_energy_over_polarisations_eV": 2.76, "polarisation_of_plasmon_and_onset": "across c", "lowest_plasmon_eV": 16.79, "interband_onset_eV": null, "reflectance_percent": {"450 nm": 48, "550 nm": 53, "633 nm": 57, "650 nm": 59}, "permittivity_at_633_nm": {"ε1": -4.8, "ε2": 17}, "interband_ε2": {"0.5 eV": 79, "0.75 eV": 53, "1 eV": 43, "1.25 eV": 28, "1.5 eV": 25, "2 eV": 16, "3 eV": 11, "5 eV": 6.7}, "plasmonic_quality_−ε1/ε2_at_633_nm": 0.27, "colour_CIELAB": {"L*": 78, "a*": 0, "b*": 5, "C*": 5}, "sunlight_absorbed_by_an_opaque_piece_percent": 41, "daylight_through_a_10_nm_film_percent": 28, "width_of_hyperbolic_range_eV": 0.0, "absorption_of_a_small_sphere_in_water_um2_per_um3": {"400 to 700 nm": 19, "700 to 1350 nm": 5.3}, "mean_interband_ε2_from_800_to_2500_nm": 42}, "ground_state": {"method": "r²SCAN", "program": "dft", "energy_above_hull_meV_per_atom": 0, "magnetic_order": "none"}, "notes_on_the_results": {"notes": ["The free electrons' plasma energy is 2.98 eV (3.1 across c and 2.8 along c). The plasmon is given for light polarised across c, where the crystal conducts best. That polarisation's ε₁ first rises through zero at 3.91 eV, but with an ε₂ of 7.3 that is too damped to count as a plasmon. The lowest zero that is sharp, or has little loss, is the plasmon at 16.79 eV.", "For light polarised across c, the ε₂ of the transitions between bands is already over 1 at 0.3 eV, the lowest energy that is looked at, so no onset is given. A clear window, in which it stays under 1 just above the plasmon, is looked for only where the plasmon lies under 5 eV.", "The absorption of a small sphere of it in water has no strong, clear peak between 0.5 and 5 eV, but rises to 59 μm² per μm³ by 5 eV. The sphere's plasmon needs ε₁ near −3.5 and a small ε₂.", "From 2.73 eV to 3.90 eV, ε₁ is negative for one polarisation and positive for another, and that is the widest of several such stretches. But to count as hyperbolic it has to be larger in size than ε₂ in both, and no such range is 0.05 eV wide. Within that stretch it comes nearest at 3.44 eV, where ε is −1.7 + 8.5i across c and 1.1 + 9.7i along c."]}, "run_times": {"this_property": ["r²SCAN single point with independent-particle optics (19 atoms, 7×7×7 k-mesh, 132 empty bands): 31 min on 4 vCPUs (AMD EPYC)."]}}